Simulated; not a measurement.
{"series": "Guests making the same hops into vacancies of amorphous Ta₃₉Al₁₄N₄₇, in which only the guest changes", "guest": "Cu", "host": "amorphous Ta₃₉Al₁₄N₄₇", "what": "One Cu atom on a site of Ta, hopping into a vacancy of that site's element beside it. A real glass needn't diffuse by vacancies, which can close up, above all when it's warm.", "method": "Plane-wave PAW DFT in our DFT code, in neutral cells at the host's own lattice, with a Gaussian smearing of 0.1 eV and no vibrational terms. r²SCAN relaxed the atoms to about 0.025 eV/Å, and ran climbing-image elastic bands to 0.06, at the one k-point (¼, ¼, ¼) and without the program's default test that a top has only one unstable direction. Its energies are single points with a search for lower electronic states, on a shifted 2×2×2 mesh, with a smooth cutoff centred on 510 eV, and are extrapolated to no smearing. PBEsol and RPBE have the same structures, scaled to the host's volume in that functional, with no relaxation or search of their own, so a very low barrier can come out negative. They start from r²SCAN's state, or for a foreign guest from V to Ni afresh, with a moment on it.", "search": "The learned potential PET-MAD-S 1.6 tried 24 random vacancies, each with up to three of its nearest like atoms. 22 stayed open at both ends of a hop with a barrier, and each took its easiest such hop. r²SCAN ran 12 of them for the host's own atom, and these are among those that it confirmed. So they aren't a fair sample of all its sites, and probably favour that atom over a guest. A guest starts from that atom's band. The potential also relaxed three bowed paths for it, and r²SCAN ran the lowest that went another way, if that was about as low. Other neighbours' hops, and the vacancy's way back round the guest, weren't tried.", "definitions": "The substitution energy is that of exchanging a host atom for the guest, with both elements as reservoirs. It and the binding count from any lower state to which the host relaxed once its atom was put back (host_settled_by_eV). A vacancy's formation energy is against its own element too. The binding is positive where the guest makes the vacancy cheaper to form. The barrier is the path's top over its start. The activation over the host's own atom is the guest's barrier, less that atom's on the same hop and less the binding. An element's reference is its crystal, relaxed in each functional: face-centred cubic Cu; body-centred cubic Ta. A rate is (kT/h) exp(−barrier/kT), with that prefactor assumed, for a guest that is already at the start. It ignores the hop back, and so is no rate of diffusion. Neighbours lie within 0.45 Å of the sum of the two covalent radii. Charges and volumes are Bader's, and are null where the program warned of unstable basins at or beside the guest, and for Be, whose charges proved erratic. Moments are Hirshfeld's, and in a host that is otherwise no magnet a small one on the cell alone may be an artefact. atoms_near lists those within 3.6 Å of the guest, by their x, y and z from it in Å. band is at the one k-point, and gives each image's distance of the guest from its start in Å, and its energy in eV. Of the other bands, an unfinished one was usually stopped as too high, so its top is no saddle, and one to no well ends under 0.05 eV below its top. band's_warnings are the program's own codes. estimated_change_at_a_relaxed_volume_eV comes from the pressures and the bulk modulus, and isn't included in any value.", "lab_check": "This sort of host hasn't been checked. In metallic glasses, changes between guests in the main method's mean activation over the host's own atom missed those in measured activation energies of diffusion by 105% of their size.", "known_errors": "Sites differ, and one guest's barriers in one host scatter by a median 60% of their mean. A missed path leaves a barrier too high. Twice as many bowed paths from another seed moved 48 barriers by a mean of 0.000 eV (0.0% of their mean size). Going from the one k-point to the mesh moved 1309 barriers of voids and vacancies by a mean of 0.05 eV (5% of their mean size), and a 3×3×3 mesh then moved 16 voids' barriers by a mean of 0.02 eV (1% of their mean size). VASP's r²SCAN, on the same structures, differed from 23 barriers by a mean of 0.005 eV (0.5% of their mean size). The test of a top's order left 13 voids' barriers unchanged, 12 of them in metallic glasses. Three more, in trial cells of nitrides, gave no comparison, as the repeat found a lower start. No larger cell was tried.", "the_host": {"cells": "3 periodic cells with no surface, chosen from four or five for a low energy and no strong Bragg peak, though so small a cell can be partly ordered or demixed. Learned potentials quenched them from the melt (NEP89, under 1 GPa, at about 500 and 600 K/ps; PET-MAD-S 1.6 at about 200 K/ps), with springs to keep hot anions from pairing. The learned PET-MAD-S 1.6 annealed each briefly and kept whichever of 430 or more local disturbances, swaps of unlike atoms among them, lowered it, and r²SCAN relaxed it to about zero stress. Such a glass can still settle further, and a deposited film can be more porous, less pure or crystalline.", "atoms_in_a_cell": {"Al": 16, "N": 52, "Ta": 44}, "in_r²SCAN_without_spin": {"density_g_cm3": 11.05, "one_cell's_rough_bulk_modulus_GPa": 220, "states_at_the_Fermi_level_per_eV_and_atom": 0.23}}, "over_the_hops": {"on_Ta_sites": {"substitution_energy_eV": {"count": 4, "mean": {"r²SCAN": 1.76, "PBEsol": 2.04, "RPBE": 1.59}, "r²SCAN's_range": [1.45, 2.14], "r²SCAN's_standard_error": 0.17, "methods'_agreement_beyond_0.05_eV": {"on_each_member's_sign": {"agree": 4, "disagree": 0}, "on_each_pair's_order": {"agree": 5, "disagree": 0, "too_close_to_tell": 1}}}, "binding_to_the_vacancy_eV": {"count": 3, "mean": {"r²SCAN": -0.58, "PBEsol": -0.43, "RPBE": -0.45}, "r²SCAN's_range": [-1.06, -0.2], "r²SCAN's_standard_error": 0.25, "methods'_agreement_beyond_0.05_eV": {"on_each_member's_sign": {"agree": 3, "disagree": 0}, "on_each_pair's_order": {"agree": 3, "disagree": 0}}}, "barrier_eV": {"count": 4, "mean": {"r²SCAN": 0.32, "PBEsol": 0.33, "RPBE": 0.35}, "r²SCAN's_range": [0.1, 0.63], "r²SCAN's_standard_error": 0.11, "methods'_agreement_beyond_0.05_eV": {"on_each_member's_sign": {"agree": 3, "disagree": 0, "too_close_to_tell": 1}, "on_each_pair's_order": {"agree": 5, "disagree": 0, "too_close_to_tell": 1}}}, "activation_over_the_host's_own_atom_eV": {"count": 3, "mean": {"r²SCAN": -0.67, "PBEsol": -0.73, "RPBE": -0.7}, "r²SCAN's_range": [-1.49, 0.6], "r²SCAN's_standard_error": 0.65, "methods'_agreement_beyond_0.05_eV": {"on_each_member's_sign": {"agree": 3, "disagree": 0}, "on_each_pair's_order": {"agree": 3, "disagree": 0}}}}}, "hops": [{"hop": 1, "cell": 1, "between_sites_of": "Ta", "barrier_eV": {"r²SCAN": 0.63, "PBEsol": 0.94, "RPBE": 0.65}, "end_over_start_eV": {"r²SCAN": -0.31, "PBEsol": -0.03, "RPBE": -0.33}, "substitution_energy_eV": {"r²SCAN": 1.94, "PBEsol": 2.09, "RPBE": 1.75}, "binding_to_the_vacancy_eV": {"r²SCAN": -0.2, "PBEsol": -0.14, "RPBE": -0.19}, "activation_over_the_host's_own_atom_eV": {"r²SCAN": -1.13, "PBEsol": -0.89, "RPBE": -1.1}, "barrier_of_the_host's_own_atom_eV": {"r²SCAN": 1.95, "PBEsol": 1.96, "RPBE": 1.94}, "vacancy's_formation_energy_with_no_guest_eV": {"r²SCAN": 3.14, "PBEsol": 3.39, "RPBE": 2.72}, "log10_of_the_hop's_rate_per_s": {"100 °C": {"r²SCAN": 4.4, "PBEsol": 0.2, "RPBE": 4.0, "spread": 4.2}, "400 °C": {"r²SCAN": 8.5, "PBEsol": 6.1, "RPBE": 8.2, "spread": 2.4}}, "in_r²SCAN": {"with_no_vacancy": {"distance_from_the_site_Å": 0.5, "neighbours": {"N": {"count": 3, "shortest_Å": 2.18, "mean_Å": 2.26}, "Ta": {"count": 10, "shortest_Å": 2.82, "mean_Å": 3.03}}, "charge_e": 0.08, "volume_Å³": 13.3, "moment_μB": 0.0}, "at_the_start": {"neighbours": {"N": {"count": 2, "shortest_Å": 2.06, "mean_Å": 2.07}, "Ta": {"count": 9, "shortest_Å": 2.72, "mean_Å": 2.97}}, "charge_e": 0.12, "volume_Å³": 13.8, "moment_μB": 0.0, "atoms_near": "N -2.04 0.11 0.30; N 1.45 -1.46 0.24; Ta -1.70 2.03 0.61; N 0.72 -0.53 -2.57; Ta -1.48 -0.32 2.30; Ta 2.73 0.23 0.46; Ta 0.73 1.86 2.08; Ta -0.45 -2.76 1.10; Ta -2.62 -1.58 -0.53; Ta 1.46 -1.08 2.53; Ta 0.59 3.04 -0.58; Ta 2.28 -1.53 -1.72; N 2.33 2.31 0.45; N 0.40 0.35 3.37; N -2.11 -1.30 -2.41; Al 0.68 1.13 -3.25"}, "at_the_top": {"neighbours": {"Al": {"count": 1, "shortest_Å": 2.6, "mean_Å": 2.6}, "N": {"count": 3, "shortest_Å": 2.12, "mean_Å": 2.26}, "Ta": {"count": 5, "shortest_Å": 2.63, "mean_Å": 2.99}}, "charge_e": 0.13, "volume_Å³": 15.7, "moment_μB": 0.0, "atoms_near": "N -1.01 -0.55 1.78; N -0.97 -1.81 -0.85; N 1.83 -1.16 -1.10; Al 1.75 0.49 -1.87; Ta -0.75 1.38 2.12; Ta 1.52 2.19 0.65; Ta -1.56 -2.29 1.01; N 0.31 1.03 -2.88; Ta 0.67 -2.66 -1.59; Al -2.19 -1.42 -2.20; Ta -0.06 2.80 -2.00; N -3.54 0.35 -0.08"}, "moving_most_across_the_top": "the guest", "at_the_end": {"neighbours": {"Al": {"count": 1, "shortest_Å": 2.68, "mean_Å": 2.68}, "N": {"count": 2, "shortest_Å": 2.02, "mean_Å": 2.23}, "Ta": {"count": 6, "shortest_Å": 2.69, "mean_Å": 2.8}}, "charge_e": -0.12, "volume_Å³": 14.3, "moment_μB": 0.0}, "jump_Å": 3.99, "neighbours_left_behind": 10, "other_atoms_that_moved_over_1_Å": [], "band": [[0.0, 0.0], [0.3, 0.11], [0.8, 0.3], [1.4, 0.58], [1.9, 0.63], [2.7, 0.5], [3.5, 0.03], [4.0, -0.36], [4.0, -0.36]], "other_bands'_tops_eV": ["0.71"], "moved_with_spin": false, "rise_in_the_cell's_pressure_from_start_to_top_GPa": 0.66, "estimated_change_at_a_relaxed_volume_eV": {"barrier": 0.0}}}, {"hop": 2, "cell": 1, "between_sites_of": "Ta", "left_the_site": "With no vacancy beside it, the guest slid 1.4 Å off the site.", "doubts": ["At the start, the guest lies over 1 Å from its place in the hop of the host's own atom."], "barrier_eV": {"r²SCAN": 0.32, "PBEsol": 0.2, "RPBE": 0.44}, "end_over_start_eV": {"r²SCAN": -1.54, "PBEsol": -1.54, "RPBE": -1.28}, "substitution_energy_eV": {"r²SCAN": 1.45, "PBEsol": 1.77, "RPBE": 1.28}, "binding_to_the_vacancy_eV": {"r²SCAN": -1.06, "PBEsol": -0.93, "RPBE": -0.83}, "activation_over_the_host's_own_atom_eV": {"r²SCAN": 0.6, "PBEsol": 0.47, "RPBE": 0.54}, "barrier_of_the_host's_own_atom_eV": {"r²SCAN": 0.77, "PBEsol": 0.67, "RPBE": 0.74}, "vacancy's_formation_energy_with_no_guest_eV": {"r²SCAN": 3.38, "PBEsol": 4.07, "RPBE": 2.87}, "log10_of_the_hop's_rate_per_s": {"100 °C": {"r²SCAN": 8.6, "PBEsol": 10.1, "RPBE": 6.9, "spread": 3.2}, "400 °C": {"r²SCAN": 10.7, "PBEsol": 11.6, "RPBE": 9.8, "spread": 1.8}}, "in_r²SCAN": {"with_no_vacancy": {"distance_from_the_site_Å": 1.4, "neighbours": {"Al": {"count": 1, "shortest_Å": 2.39, "mean_Å": 2.39}, "N": {"count": 2, "shortest_Å": 2.01, "mean_Å": 2.01}, "Ta": {"count": 4, "shortest_Å": 2.51, "mean_Å": 2.66}}, "charge_e": -0.35, "volume_Å³": 15.0, "moment_μB": 0.0}, "at_the_start": {"neighbours": {"Al": {"count": 1, "shortest_Å": 2.41, "mean_Å": 2.41}, "N": {"count": 2, "shortest_Å": 2.05, "mean_Å": 2.06}, "Ta": {"count": 4, "shortest_Å": 2.52, "mean_Å": 2.64}}, "charge_e": -0.42, "volume_Å³": 15.5, "moment_μB": 0.0, "atoms_near": "N -0.64 0.30 -1.93; N -0.06 0.72 1.94; Al 1.86 1.47 -0.42; Ta -0.72 -1.38 1.98; Ta 1.17 -0.68 -2.23; Ta 2.28 -1.40 0.28; Ta -1.69 -1.46 -1.60; N 0.87 2.82 0.22; N 1.59 -1.49 2.37; Al -1.34 1.95 -2.36; N 2.12 1.35 -2.33; Ta 0.40 -3.50 0.00; N -3.01 0.97 1.67; Ta 0.74 2.71 2.22"}, "at_the_top": {"neighbours": {"Al": {"count": 2, "shortest_Å": 2.66, "mean_Å": 2.78}, "N": {"count": 4, "shortest_Å": 2.07, "mean_Å": 2.19}, "Ta": {"count": 5, "shortest_Å": 2.95, "mean_Å": 3.17}}, "charge_e": 0.71, "volume_Å³": 12.0, "moment_μB": 0.0, "atoms_near": "N -1.57 0.44 -1.27; N 1.83 1.05 0.03; N 1.00 -0.89 1.78; N 0.48 -1.30 -1.91; N -1.97 -0.68 1.47; Al -0.30 0.24 -2.63; Al 2.82 -0.32 -0.58; Ta -2.80 -0.88 -0.32; Ta 1.86 1.06 2.10; N -1.23 2.36 1.62; Ta -0.68 -0.64 3.01; Ta 0.52 -2.87 1.55; N 0.55 1.80 -2.80; Ta -0.62 -2.94 -1.70"}, "moving_most_across_the_top": "the guest", "at_the_end": {"neighbours": {"Al": {"count": 2, "shortest_Å": 2.87, "mean_Å": 2.89}, "N": {"count": 3, "shortest_Å": 1.9, "mean_Å": 1.96}, "Ta": {"count": 4, "shortest_Å": 2.81, "mean_Å": 3.06}}, "charge_e": 0.67, "volume_Å³": 12.1, "moment_μB": 0.0}, "jump_Å": 4.71, "neighbours_left_behind": 7, "other_atoms_that_moved_over_1_Å": ["Al 1.6"], "band": [[0.0, 0.0], [0.5, 0.06], [1.2, 0.28], [2.0, 0.4], [2.6, 0.22], [3.2, -0.22], [3.4, -0.28], [3.4, -0.75], [3.7, -1.01], [4.0, -1.15], [4.7, -1.54]], "other_bands'_tops_eV": ["0.40"], "moved_with_spin": false, "rise_in_the_cell's_pressure_from_start_to_top_GPa": -1.28, "estimated_change_at_a_relaxed_volume_eV": {"barrier": 0.05}}, "notes_on_the_results": {"doubts": ["At the end, a host atom lies over 1 Å from its place in the hop of the host's own atom."]}}, {"hop": 3, "cell": 2, "between_sites_of": "Ta", "no_binding": "The guest's places with and without the vacancy are 1.2 Å apart, so the difference between two sites might count as binding.", "doubts": ["At the start, the guest lies over 1 Å from its place in the hop of the host's own atom."], "barrier_eV": {"r²SCAN": 0.25, "PBEsol": 0.18, "RPBE": 0.22}, "end_over_start_eV": {"r²SCAN": -0.14, "PBEsol": -0.23, "RPBE": -0.11}, "substitution_energy_eV": {"r²SCAN": 1.51, "PBEsol": 1.92, "RPBE": 1.25}, "barrier_of_the_host's_own_atom_eV": {"r²SCAN": 1.05, "PBEsol": 1.41, "RPBE": 1.13}, "vacancy's_formation_energy_with_no_guest_eV": {"r²SCAN": 2.57, "PBEsol": 2.83, "RPBE": 1.99}, "log10_of_the_hop's_rate_per_s": {"100 °C": {"r²SCAN": 9.6, "PBEsol": 10.5, "RPBE": 9.9, "spread": 0.9}, "400 °C": {"r²SCAN": 11.3, "PBEsol": 11.8, "RPBE": 11.5, "spread": 0.5}}, "in_r²SCAN": {"with_no_vacancy": {"distance_from_the_site_Å": 0.9, "neighbours": {"N": {"count": 2, "shortest_Å": 1.89, "mean_Å": 1.91}, "Ta": {"count": 5, "shortest_Å": 2.59, "mean_Å": 2.99}}, "charge_e": 0.5, "volume_Å³": 14.9, "moment_μB": 0.0}, "at_the_start": {"neighbours": {"N": {"count": 3, "shortest_Å": 1.85, "mean_Å": 1.98}, "Ta": {"count": 5, "shortest_Å": 2.74, "mean_Å": 2.98}}, "charge_e": 0.64, "volume_Å³": 12.8, "moment_μB": 0.0, "atoms_near": "N 0.06 -1.60 0.92; N 1.11 0.84 -1.44; N -1.54 0.77 1.19; Ta 1.75 -2.10 0.24; Ta -0.85 2.60 0.87; Ta 1.17 -1.09 -2.41; N 0.87 2.13 1.81; N -0.88 2.61 -1.33; Ta 2.92 0.84 -0.45; N 2.85 -0.25 1.24; N -0.76 -0.68 -2.97; Ta -0.11 1.58 -2.94; N -3.18 0.58 -1.15; Al -0.76 -3.22 1.06; N 3.13 -1.02 -1.24"}, "at_the_top": {"neighbours": {"N": {"count": 4, "shortest_Å": 1.86, "mean_Å": 2.13}, "Ta": {"count": 4, "shortest_Å": 2.59, "mean_Å": 3.0}}, "charge_e": 0.71, "volume_Å³": 12.3, "moment_μB": 0.0, "atoms_near": "N -0.05 -1.85 0.20; N -1.78 0.58 0.72; N 0.72 1.79 1.15; N 1.03 0.53 -2.08; Ta -1.02 2.37 0.25; N 2.77 -0.55 0.62; Ta 1.67 -2.35 -0.38; Ta 2.79 0.53 -1.06; N -1.01 2.33 -1.92; Ta 2.54 1.10 2.05; Ta 1.04 -1.40 -3.04; Ta -2.77 -0.03 2.16; N -1.18 -0.77 3.27"}, "moving_most_across_the_top": "the guest", "at_the_end": {"neighbours": {"N": {"count": 3, "shortest_Å": 1.85, "mean_Å": 1.97}, "Ta": {"count": 5, "shortest_Å": 2.66, "mean_Å": 3.1}}, "charge_e": 0.72, "volume_Å³": 12.8, "moment_μB": 0.0}, "jump_Å": 1.34, "neighbours_left_behind": 3, "other_atoms_that_moved_over_1_Å": [], "band": [[0.0, 0.0], [0.0, 0.03], [0.0, 0.04], [0.0, 0.0], [0.2, 0.07], [0.5, 0.19], [0.7, 0.25], [0.9, 0.17], [1.1, 0.01], [1.3, -0.12], [1.3, -0.14]], "moved_with_spin": false, "rise_in_the_cell's_pressure_from_start_to_top_GPa": -0.03, "estimated_change_at_a_relaxed_volume_eV": {"barrier": 0.0}}}, {"hop": 4, "cell": 3, "between_sites_of": "Ta", "barrier_eV": {"r²SCAN": 0.1, "PBEsol": 0.01, "RPBE": 0.09}, "end_over_start_eV": {"r²SCAN": -0.4, "PBEsol": -0.23, "RPBE": -0.34}, "substitution_energy_eV": {"r²SCAN": 2.14, "PBEsol": 2.38, "RPBE": 2.07}, "binding_to_the_vacancy_eV": {"r²SCAN": -0.49, "PBEsol": -0.23, "RPBE": -0.33}, "activation_over_the_host's_own_atom_eV": {"r²SCAN": -1.49, "PBEsol": -1.77, "RPBE": -1.54}, "barrier_of_the_host's_own_atom_eV": {"r²SCAN": 2.09, "PBEsol": 2.01, "RPBE": 1.96}, "vacancy's_formation_energy_with_no_guest_eV": {"r²SCAN": 1.34, "PBEsol": 1.52, "RPBE": 1.1}, "log10_of_the_hop's_rate_per_s": {"100 °C": {"r²SCAN": 11.5, "PBEsol": 12.7, "RPBE": 11.6, "spread": 1.2}, "400 °C": {"r²SCAN": 12.4, "PBEsol": 13.1, "RPBE": 12.5, "spread": 0.7}}, "in_r²SCAN": {"with_no_vacancy": {"distance_from_the_site_Å": 0.9, "neighbours": {"Al": {"count": 1, "shortest_Å": 2.59, "mean_Å": 2.59}, "N": {"count": 2, "shortest_Å": 1.94, "mean_Å": 1.94}, "Ta": {"count": 6, "shortest_Å": 2.53, "mean_Å": 2.84}}, "charge_e": -0.03, "volume_Å³": 13.9, "moment_μB": 0.0}, "at_the_start": {"neighbours": {"Al": {"count": 1, "shortest_Å": 2.8, "mean_Å": 2.8}, "N": {"count": 2, "shortest_Å": 1.98, "mean_Å": 2.06}, "Ta": {"count": 6, "shortest_Å": 2.62, "mean_Å": 2.88}}, "charge_e": 0.08, "volume_Å³": 14.0, "moment_μB": 0.0, "atoms_near": "N -1.57 -1.19 0.19; N -0.37 2.04 0.46; Ta 2.15 -0.57 1.40; Ta 1.34 1.84 1.51; N 0.52 1.04 -2.52; Al -0.95 -1.73 1.99; N 0.21 -1.80 -2.17; Ta -2.23 1.80 -0.07; Ta -0.67 -2.83 -0.66; Ta 2.34 0.95 -1.63; Ta 2.21 -1.78 -1.20; N 3.49 -0.30 -0.13"}, "at_the_top": {"neighbours": {"N": {"count": 3, "shortest_Å": 1.99, "mean_Å": 2.22}, "Ta": {"count": 6, "shortest_Å": 2.71, "mean_Å": 2.9}}, "charge_e": 0.23, "volume_Å³": 13.7, "moment_μB": 0.0, "atoms_near": "N -0.57 1.70 0.87; N 1.00 0.11 -2.03; N -1.79 -1.46 0.68; Ta 1.14 1.54 1.92; Ta 1.94 -0.88 1.72; Ta 1.68 -1.86 -1.13; N -0.28 -2.20 -1.78; Ta -2.45 1.44 0.35; Ta 2.78 0.68 -1.07; Ta -0.98 -3.11 -0.18; Al -1.16 -2.00 2.43; N 2.57 2.30 0.35; Ta -0.27 -0.96 -3.34; N 3.47 -0.72 0.30"}, "moving_most_across_the_top": "the guest", "at_the_end": {"neighbours": {"Al": {"count": 2, "shortest_Å": 2.65, "mean_Å": 2.68}, "N": {"count": 2, "shortest_Å": 1.99, "mean_Å": 2.04}, "Ta": {"count": 6, "shortest_Å": 2.66, "mean_Å": 3.0}}, "charge_e": null, "moment_μB": 0.0}, "jump_Å": 2.56, "neighbours_left_behind": 5, "other_atoms_that_moved_over_1_Å": [], "band": [[0.0, 0.0], [0.1, 0.13], [0.2, 0.24], [0.1, 0.03], [0.6], [1.1, 0.07], [1.6, -0.25], [2.2, -0.28], [2.4, -0.27], [2.6, -0.14], [2.6, -0.19]], "band's_warnings": ["neb_end_point"], "moved_with_spin": false, "rise_in_the_cell's_pressure_from_start_to_top_GPa": 0.16, "estimated_change_at_a_relaxed_volume_eV": {"barrier": 0.01}}}], "run_times": ["r²SCAN relaxations and elastic bands in our DFT code, for a hop into a vacancy, 8 runs (111 atoms): 35 to 107 s each on one H200.", "searches for lower electronic states, and single points in r²SCAN, PBEsol and RPBE, in our DFT code, 15 runs (111 to 112 atoms): 40 to 143 s each on one H200.", "a search for paths on the learned potential PET-MAD-S 1.6, 4 runs (111 atoms): 394 to 558 s each on 4 vCPUs (AMD EPYC).", "r²SCAN relaxations in our DFT code, of a guest on the host's site, 4 runs (112 atoms): 137 to 275 s each on 8 vCPUs (AMD EPYC).", "r²SCAN relaxation of an element's crystal in our DFT code, 2 runs (1 atoms): 9 to 11 s each on 8 vCPUs (AMD EPYC).", "PBEsol relaxation of an element's crystal in our DFT code, 2 runs (1 atoms): 7 to 8 s each on 8 vCPUs (AMD EPYC).", "RPBE relaxation of an element's crystal in our DFT code, 2 runs (1 atoms): 8 to 9 s each on 8 vCPUs (AMD EPYC)."]}